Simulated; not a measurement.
{"formula": "SrCo3O6", "space_group": "C2/m", "property": "magnetic ordering temperature, exchange couplings and magnons", "method": {"name": "r²SCAN+U (U = 2.3 eV on Co) fit to collinear orders' energies, with a classical Monte Carlo", "program": "The DFT code and UppASD 6.0.2", "known_error": "On oxides and fluorides with a U it was mostly too low, and came within a quarter of the measured ordering temperature for 7 of 9 in our first test but only 1 of 11 in a second, where it gave 0.1 to 2 times the measured one, and it was far too high for a ferromagnetic iodide."}, "notes": ["These values belong to the calculated collinear order, which may well not be the real one, and another order would have others.", "The couplings are from the energies of collinear orders, with the relaxed crystal held. 32 runs were made, in cells of up to 40 atoms. The k-meshes have 18 to 48 points.", "The model leaves out anisotropy, which can hold a collinear order against a small gain.", "The Curie–Weiss temperature is much rougher than an ordering temperature, and can have the wrong sign where couplings compete.", "A coupling's neighbours are the number of such pairs that an atom of its first site has, on average.", "With the same couplings, quantum spins S would have mean-field and Curie–Weiss temperatures (S + 1)/S times as large as these classical ones.", "With a U the couplings and magnons may still be too strong. Classical spins order too low, which can hide that in the temperature.", "An element's sites are numbered as they come in the structure.", "The remaining notes are on the crystal's structure and ground state.", "In our tests on oxides, the gap in r²SCAN with a U missed measured ones by 0.5 eV on average, and was about as often too wide as too narrow.", "r²SCAN+U can choose the wrong magnetic order, or give one to a crystal that really has none."], "caution": "Some of these results are doubtful; see the notes after them.", "structure": {"cell": {"a": 4.88, "b": 8.425, "c": 5.983, "beta": 104.58}, "sites": [["Sr", "2a", 0, 0, 0], ["Co", "2d", 0, 0.5, 0.5], ["Co", "4h", 0, 0.1675, 0.5], ["O", "4i", 0.2223, 0, 0.6682], ["O", "8j", 0.2179, 0.3355, 0.6702]], "relaxed_in": "r²SCAN+U (U = 2.3 eV on Co)", "starting_structure": "a calculated one, made by putting other elements into a structure from the Materials Project or the Crystallography Open Database and relaxing it with the learned potential PET-OMat"}, "values": {"neel_temperature_K": null, "mean_field_temperature_K": null, "curie_weiss_temperature_K": -23, "model_keeps_the_order": false, "magnon_bandwidth_meV": null, "mean_spins_with_what_they_induce_μB": {"Co1": 1.0}, "chief_couplings": [{"pair": "Co1–Co1", "distance_Å": 4.87, "neighbours": 2, "spins": "opposed", "J_meV": -1.01}, {"pair": "Co1–Co1", "distance_Å": 4.87, "neighbours": 4, "spins": "half opposed", "J_meV": -0.92}, {"pair": "Co1–Co1", "distance_Å": 6.7, "neighbours": 2, "spins": "opposed", "J_meV": -0.04}, {"pair": "Co1–Co1", "distance_Å": 8.45, "neighbours": 4, "spins": "half opposed", "J_meV": -0.05}]}, "ground_state": {"method": "r²SCAN+U", "program": "dft", "energy_above_hull_meV_per_atom": 0, "magnetic_order": "antiferromagnetic"}, "notes_on_the_results": {"notes": ["They are fitted to E = −Σ J e·e over pairs of unit vectors, so a positive J favours parallel spins. There are 10 couplings, out to 9.2 Å, which take in those of longer bonds. Of the couplings, 6 are too small to tell from none, and taken as none. The fit misses the energies by 0.05 meV per spin, where those energies span 4.2 meV per spin. With only 7 of the couplings it misses by 0.06, so the others may be standing in for something else, and the results are rough.", "All of one atom's couplings add up to: Co1 +2.10 meV. In such a sum each counts as positive where it favours this order. In the model, parallel spins lie 4.0 meV per spin above this order, with the structure held.", "Cooled in UppASD, the model ends in a spiral or canted state, 0.33 meV per spin below this order. That gain is 23.7% of the cooled state's energy. In that state the Co1–Co1 pairs at 4.87 Å that are parallel in this order have a mean cosine of −0.50, and the Co1–Co1 pairs at 4.87 Å that are opposed in this order have a mean cosine of −0.50.", "In a classical Monte Carlo (UppASD) the cooled state orders at 3.8 K, against 11 K in mean field. Since that state isn't the collinear order that was calculated, neither of its temperatures is given as a value."]}, "run_times": {"this_property": ["r²SCAN+U single point, 26 runs (spin-polarised): from 14 s (20 atoms, 48 k-points) to 44 s (40 atoms, 24 k-points) on 16 vCPUs (AMD EPYC), summing to 13 min.", "r²SCAN+U single point, 6 runs (20 atoms, spin-polarised): from 36 s to 48 s (both of those: 45 k-points) on 4 vCPUs (AMD EPYC), summing to 4.1 min.", "UppASD, classical Heisenberg Monte Carlo temperature scan with the model's ground state (2 spins and 12 couplings per cell, supercells of some thousands of spins): 63 s on 16 vCPUs (AMD EPYC).", "Together these used 4.0 vCPU-hours."]}}